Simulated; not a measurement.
{"formula": "Mn3OF8", "space_group": "P-1", "property": "Bader charges", "method": {"name": "r²SCAN+U (U = 1.7 eV on Mn), with Bader's analysis of the density", "program": "our DFT code", "known_error": "In our tests on over 100 crystals, our DFT code's and VASP's mean charges of an element differed by 0.01 e in the median, and by about 0.3 e at most, in perchlorates, where our DFT code's match a calculation with all the electrons."}, "notes": ["Sites are numbered by element in the order of the structure's list, and are given only where an element's atoms differ by 0.05 e or more.", "A Bader charge is not an oxidation state: in a salt it's usually smaller, and in an alloy it also counts how the atoms share the space.", "Our own script averages the atoms' charges, and gives any maximum of the density on a bond between two like atoms of a non-metal or metalloid to those atoms.", "The remaining notes are on the crystal's structure and ground state.", "In our tests on five chlorides and bromides, the gap in r²SCAN with a U was up to 1.5 eV too narrow. We have tested no fluoride, whose gap may be several eV too narrow.", "r²SCAN+U can choose the wrong magnetic order, or give one to a crystal that really has none.", "With a U, an order of the d orbitals can distort a crystal far more than it really does."], "values": {"mean_charges_e": {"Mn": 2.1, "O": -0.88, "F": -0.68}, "charges_of_unlike_sites_e": {"Mn1": 2.09, "Mn2": 2.1, "Mn3": 2.18, "Mn4": 2.04, "F1": -0.67, "F2": -0.67, "F3": -0.7, "F4": -0.67, "F5": -0.7, "F6": -0.69, "F7": -0.67, "F8": -0.65}, "mean_basin_volumes_Å3": {"Mn": 7.2, "O": 13.9, "F": 13.3}}, "structure": {"cell": {"a": 4.903, "b": 4.965, "c": 13.344, "alpha": 89.39, "beta": 88.32, "gamma": 60.89}, "sites": [["Mn", "1a", 0, 0, 0], ["Mn", "1b", 0, 0, 0.5], ["Mn", "2i", 0.3307, 0.3571, 0.3284], ["Mn", "2i", 0.3514, 0.3518, 0.828], ["O", "2i", 0.3497, 0.6369, 0.2543], ["F", "2i", 0.0019, 0.6224, 0.7398], ["F", "2i", 0.0419, 0.6657, 0.4182], ["F", "2i", 0.0709, 0.3067, 0.9111], ["F", "2i", 0.2779, 0.056, 0.42], ["F", "2i", 0.302, 0.6907, 0.9176], ["F", "2i", 0.3102, 0.9565, 0.0867], ["F", "2i", 0.3579, 0.6957, 0.5885], ["F", "2i", 0.3982, 0.9739, 0.745]], "relaxed_in": "r²SCAN+U (U = 1.7 eV on Mn)", "starting_structure": "a calculated one from the Materials Project"}, "ground_state": {"method": "r²SCAN+U", "program": "our DFT code", "energy_above_hull_meV_per_atom": 55, "magnetic_order": "ferromagnetic"}, "notes_on_the_results": {"notes": ["The remaining notes are on the crystal's structure and ground state.", "The crystal's relaxation began in space group C2/c with 24 atoms in the primitive cell, and didn't keep that symmetry."]}, "run_times": {"this_property": ["Our DFT code, r²SCAN+U single point with Bader charges (48 atoms, 180 k-points, spin-polarised): 8.2 min on 32 vCPUs (Intel Xeon)."]}}